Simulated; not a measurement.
{"material": "amorphous SiO₂/largely crystalline HfO₂ with an oxide layer of 50% V and 50% W", "family": "dipole layers between amorphous silica and largely crystalline hafnia", "design": {"dopant": "V", "codopant": "W", "share": 50}, "added_cations_1e14_per_cm2": {"V": 3.63, "W": 3.63}, "method": "Learned potentials made this structure. NEP89 quenched the two films, and PET-MAD relaxed them, and then, with every mass set to 25 u, melted the middle of the stack at 5000 K, held it at 3200 K for 4.5 ps, cooled it to 1400 K in 9 ps and then to 100 K, and relaxed it. r²SCAN at 500 eV (PAW, Γ point, dipole correction) then relaxed it for up to 12 steps, towards 0.12 eV/Å. Atoms tagged 0 stayed where the potentials put them, and those tagged 2 moved as one body. The undoped stacks' and crystalline oxides' values were calculated beforehand in the DFT code, with the same PAW files. A threshold shift is the vacuum step of a blank, which is the same stack with a layer of HfO₂, less this stack's. Each film's order is measured by the strongest Bragg peak of its outermost 12 cations, which is 1 in a perfect crystal. With only that many atoms, even a glass has a sizeable peak by chance. They are mostly atoms that are held during the melt, so either film can be less ordered nearer the layer. A cell counts only if a chain of bonds to oxygen joins the silica to the hafnia. By our own rule, a bond is within 1.25 times the sum of two covalent radii, or 3.1 Å for Ag, Cd, Hg, Tl, Pb, Bi and Po. This test wasn't applied to the blank's cells, or to those of the check against measurements.", "check_against_measurements": "This method missed its check: for six elements, differences between mean shifts were 0.32 V off, where 0.25 was allowed and predicting no change gives 0.44. That supports a large change's direction, and not its size. The other quantities are unchecked. No measured shift was compared for V. No measured shift was compared for W.", "limits": "There is no silicon channel, gate metal or fixed charge, and the layer was put at the interface by hand. The potentials have no explicit long-range electrostatics. PET-MAD's energies favour large dipoles more than r²SCAN's do, so it probably exaggerates differences between layers. The slab's free faces can set its gap. The melt's height is fixed by an assumed volume for each oxide, which the added thickness mostly repeats.", "zero_of_the_shifts": "The blank only adds HfO₂ to HfO₂, which should shift nothing, yet its vacuum step lies 0.26 ± 0.05 V from that of the stack with no layer, for an unknown cause. So the zero of these shifts is unsure by about that much, and those from the blank were mostly more negative than the measured ones. This layer's mean shift is negative from the blank and positive from the stack with no layer, so the calculation doesn't show which way it moves a threshold.", "threshold_shift_of_all_cells_V": {"mean": -0.227, "standard_error": 0.069, "cells": 107, "mean_from_the_stack_with_no_layer": 0.031}, "r2SCAN": {"vacuum_step_hafnia_less_silica_eV": -1.009, "slab_gap_eV": 2.284, "highest_filled_state_shares": {"Si": 0.0, "O": 0.94, "Hf": 0.05, "W": 0.01, "V": 0.0}, "lowest_empty_state_shares": {"Si": 0.01, "O": 0.27, "Hf": 0.02, "W": 0.0, "V": 0.69}, "threshold_shift_V": -0.903, "largest_force_left_eV_per_angstrom": 0.097, "dopants": {"V": {"effective_coordination_number": 3.86, "oxygen_bond_angstrom": 1.714, "share_of_its_oxygens_on_Si": 0.13, "share_of_its_oxygens_on_Hf": 0.73}, "W": {"effective_coordination_number": 4.87, "oxygen_bond_angstrom": 1.864, "share_of_its_oxygens_on_Si": 0.05, "share_of_its_oxygens_on_Hf": 0.95}}, "strongest_Bragg_peak_of_the_outermost": {"Hf": 1.0, "Si": 0.78}, "fewest_bonds_to_cut_to_part_the_films": 8, "Si_O_Si_bridges": 44, "oxygens_on_one_Si": 8, "O_O_bonds": 0}, "structure_from_the_learned_potentials": {"cell_angstrom": [10.5, 10.5, 30.0], "elements": "Si Si O O O O Si Si O Si Si Si O O Si O O O O O Si Si Si O Si Si O O Si Si O Si O O O O O Si Si O O O O O O O O O O O Si O Si O O O Si O O O Si O O O O O O O O Si Si O O O O O O O O Hf Hf O Hf Hf O O Hf O O Hf Hf O O O Hf O O O O O O O Hf O O Hf Hf Hf Hf O O Hf Hf O O O Hf Hf O O O O O O Hf O O Hf Hf O O O O Hf O O Hf O O O Hf O Hf O W O O V O W O V O O O W O O V O O O O O O O O O O V O O W O", "tags": "010100010111011111010101011000001110111100011011101101011010000110011010122222112222222112211212121211111112222112212221112122121212211111221111111111111111111111111111111111", "positions_angstrom": [[0.085, 1.847, 6.108], [1.006, 8.081, 9.105], [5.733, 1.923, 8.771], [1.368, 3.202, 11.238], [9.48, 2.924, 5.477], [9.494, 8.159, 6.048], [8.336, 3.964, 6.104], [0.887, 8.65, 14.024], [6.788, 7.422, 5.819], [2.631, 2.293, 10.923], [6.987, 1.628, 9.738], [0.876, 10.212, 11.342], [6.843, 3.628, 5.53], [2.867, 6.578, 11.12], [4.376, 7.254, 11.056], [3.636, 2.409, 12.208], [5.46, 6.028, 11.116], [7.123, 7.262, 12.757], [8.656, 5.58, 6.0], [9.221, 3.837, 15.348], [0.212, 9.227, 6.4], [10.468, 3.955, 11.227], [4.4, 2.756, 8.376], [9.4, 3.267, 12.292], [8.275, 7.118, 6.48], [8.738, 7.198, 9.583], [1.203, 8.867, 10.514], [4.267, 8.167, 5.037], [3.259, 9.254, 5.787], [3.869, 7.798, 8.156], [1.657, 8.867, 5.676], [5.261, 3.991, 5.79], [7.26, 2.0, 13.206], [8.056, 6.062, 10.514], [1.396, 7.378, 13.187], [4.216, 2.88, 5.165], [4.578, 8.289, 12.26], [7.573, 0.502, 13.804], [6.958, 6.039, 11.755], [3.488, 2.943, 9.707], [1.594, 2.156, 5.559], [10.28, 0.24, 5.912], [2.362, 7.375, 8.583], [4.617, 7.934, 9.578], [9.851, 0.228, 11.022], [8.092, 7.309, 8.1], [8.39, 1.488, 8.953], [2.021, 0.784, 10.874], [7.146, 2.875, 10.754], [3.715, 9.208, 7.358], [7.731, 3.199, 12.227], [8.522, 8.593, 10.365], [5.203, 6.975, 5.716], [7.182, 4.65, 12.596], [8.313, 3.641, 7.685], [8.047, 9.908, 12.7], [8.372, 9.986, 11.119], [0.012, 2.103, 7.71], [10.336, 6.975, 9.33], [4.516, 6.73, 7.156], [3.172, 1.799, 5.836], [5.078, 5.465, 5.091], [3.427, 1.845, 7.447], [0.389, 5.473, 11.645], [9.843, 3.705, 9.762], [3.462, 0.288, 5.28], [4.916, 3.97, 7.403], [6.218, 10.324, 14.406], [7.027, 0.232, 10.548], [9.313, 2.744, 8.578], [1.766, 6.152, 12.216], [0.502, 9.185, 8.018], [10.126, 7.87, 19.608], [4.316, 4.302, 23.15], [1.839, 2.546, 24.908], [4.648, 6.051, 24.962], [9.898, 2.544, 24.962], [1.839, 6.049, 24.908], [6.7, 10.122, 16.98], [6.631, 6.812, 17.202], [3.205, 9.548, 23.435], [7.088, 9.55, 24.906], [5.793, 7.797, 24.536], [0.541, 4.294, 24.537], [4.315, 0.799, 23.151], [1.788, 7.799, 22.949], [0.54, 7.795, 24.536], [0.389, 0.896, 19.049], [5.792, 5.707, 21.086], [0.544, 0.794, 24.538], [8.456, 9.547, 23.435], [8.86, 0.753, 14.756], [0.499, 5.693, 20.3], [9.568, 0.796, 23.15], [6.786, 0.799, 20.864], [7.038, 7.795, 22.949], [3.921, 3.531, 14.866], [1.839, 9.546, 24.908], [7.478, 7.358, 19.072], [7.09, 6.05, 24.909], [4.687, 6.741, 17.314], [2.993, 2.538, 21.367], [3.119, 7.843, 16.908], [2.989, 1.182, 16.773], [5.524, 1.812, 16.978], [9.198, 6.045, 19.451], [1.796, 4.162, 20.85], [3.204, 6.051, 23.435], [5.79, 0.797, 24.537], [4.647, 9.547, 24.962], [7.086, 2.546, 24.907], [10.172, 2.185, 14.95], [5.789, 8.192, 13.922], [9.898, 6.045, 24.96], [1.788, 4.298, 22.952], [9.815, 9.518, 17.479], [8.455, 2.544, 23.436], [8.455, 6.046, 23.434], [4.645, 2.551, 24.963], [2.811, 0.656, 19.317], [1.553, 8.89, 15.498], [4.112, 9.528, 17.713], [9.566, 4.293, 23.151], [8.305, 6.143, 21.294], [3.205, 2.55, 23.435], [7.038, 0.797, 22.951], [9.612, 4.55, 17.993], [5.79, 4.299, 24.538], [6.607, 7.655, 20.884], [7.035, 4.299, 22.952], [5.498, 0.469, 19.235], [1.788, 0.8, 22.95], [9.566, 7.796, 23.148], [1.496, 7.646, 20.704], [3.068, 9.496, 21.244], [2.753, 6.07, 21.306], [9.583, 9.816, 19.629], [9.899, 8.234, 14.676], [4.316, 7.799, 23.148], [9.898, 9.545, 24.962], [1.534, 1.041, 20.939], [8.163, 9.543, 21.188], [4.695, 0.07, 16.015], [0.525, 9.714, 21.015], [10.23, 8.07, 16.538], [5.599, 9.599, 21.173], [4.979, 7.911, 19.642], [6.756, 1.029, 17.806], [7.997, 0.712, 19.263], [4.176, 9.518, 19.699], [1.093, 7.194, 17.284], [3.146, 2.317, 13.88], [8.05, 2.285, 17.245], [8.962, 6.93, 17.049], [7.069, 4.894, 16.762], [6.745, 4.128, 20.932], [7.562, 4.499, 19.399], [5.632, 2.799, 20.59], [8.458, 3.922, 16.935], [3.718, 0.855, 14.346], [4.227, 8.733, 15.32], [2.734, 6.085, 15.675], [0.916, 9.899, 12.964], [6.828, 7.742, 15.571], [1.433, 2.326, 13.982], [2.085, 3.252, 18.738], [0.482, 1.958, 16.679], [2.502, 5.042, 13.168], [0.468, 2.71, 21.026], [3.589, 5.286, 14.528], [7.977, 2.625, 21.397], [2.574, 8.279, 19.108], [1.784, 1.673, 17.997], [4.888, 6.213, 14.136]]}, "structure_after_r2SCAN": {"cell_angstrom": [10.5, 10.5, 30.0], "elements": "Si Si O O O O Si Si O Si Si Si O O Si O O O O O Si Si Si O Si Si O O Si Si O Si O O O O O Si Si O O O O O O O O O O O Si O Si O O O Si O O O Si O O O O O O O O Si Si O O O O O O O O Hf Hf O Hf Hf O O Hf O O Hf Hf O O O Hf O O O O O O O Hf O O Hf Hf Hf Hf O O Hf Hf O O O Hf Hf O O O O O O Hf O O Hf Hf O O O O Hf O O Hf O O O Hf O Hf O W O O V O W O V O O O W O O V O O O O O O O O O O V O O W O", "tags": "010100010111011111010101011000001110111100011011101101011010000110011010122222112222222112211212121211111112222112212221112122121212211111221111111111111111111111111111111111", "positions_angstrom": [[0.085, 1.847, 6.108], [1.012, 8.079, 9.093], [5.733, 1.923, 8.771], [1.405, 3.153, 11.268], [9.48, 2.924, 5.477], [9.494, 8.159, 6.048], [8.336, 3.964, 6.104], [0.997, 8.684, 13.985], [6.788, 7.422, 5.819], [2.68, 2.28, 10.918], [6.99, 1.618, 9.74], [0.933, 10.219, 11.299], [6.843, 3.628, 5.53], [2.961, 6.608, 11.147], [4.462, 7.29, 11.062], [3.724, 2.373, 12.173], [5.545, 6.064, 11.105], [7.253, 7.246, 12.753], [8.656, 5.58, 6.0], [9.566, 3.892, 15.327], [0.212, 9.227, 6.4], [10.531, 3.949, 11.204], [4.4, 2.756, 8.376], [9.454, 3.289, 12.264], [8.275, 7.118, 6.48], [8.768, 7.189, 9.566], [1.23, 8.852, 10.5], [4.267, 8.167, 5.037], [3.259, 9.254, 5.787], [3.869, 7.798, 8.156], [1.657, 8.867, 5.676], [5.261, 3.991, 5.79], [7.369, 1.994, 13.225], [8.123, 6.043, 10.507], [1.418, 7.378, 13.158], [4.216, 2.88, 5.165], [4.718, 8.32, 12.265], [7.754, 0.505, 13.796], [7.037, 6.03, 11.751], [3.496, 2.969, 9.7], [1.594, 2.156, 5.559], [10.28, 0.24, 5.912], [2.362, 7.375, 8.583], [4.633, 7.956, 9.569], [9.911, 0.237, 10.965], [8.092, 7.309, 8.1], [8.391, 1.491, 8.948], [2.088, 0.768, 10.821], [7.177, 2.852, 10.768], [3.715, 9.208, 7.358], [7.795, 3.192, 12.225], [8.565, 8.591, 10.336], [5.203, 6.975, 5.716], [7.222, 4.636, 12.586], [8.313, 3.641, 7.685], [8.163, 9.914, 12.668], [8.435, 9.991, 11.077], [0.012, 2.103, 7.71], [10.356, 6.962, 9.302], [4.516, 6.73, 7.156], [3.172, 1.799, 5.836], [5.078, 5.465, 5.091], [3.427, 1.845, 7.447], [0.498, 5.458, 11.603], [9.893, 3.702, 9.743], [3.462, 0.288, 5.28], [4.916, 3.97, 7.403], [6.434, 10.305, 14.44], [7.062, 0.214, 10.539], [9.313, 2.744, 8.578], [1.848, 6.154, 12.216], [0.502, 9.185, 8.018], [10.435, 7.947, 19.632], [4.65, 4.39, 23.138], [2.174, 2.635, 24.896], [4.983, 6.14, 24.95], [10.233, 2.633, 24.95], [2.174, 6.138, 24.896], [7.026, 10.148, 16.976], [6.873, 6.82, 17.226], [3.54, 9.637, 23.423], [7.423, 9.639, 24.894], [6.128, 7.886, 24.524], [0.876, 4.382, 24.525], [4.65, 0.888, 23.139], [2.123, 7.888, 22.937], [0.876, 7.884, 24.524], [0.716, 0.973, 19.046], [6.124, 5.79, 21.089], [0.879, 0.883, 24.525], [8.791, 9.636, 23.422], [9.058, 0.757, 14.715], [0.818, 5.764, 20.27], [9.903, 0.884, 23.138], [7.108, 0.893, 20.846], [7.373, 7.884, 22.937], [4.108, 3.53, 14.808], [2.174, 9.635, 24.896], [7.777, 7.421, 19.061], [7.424, 6.139, 24.897], [4.924, 6.711, 17.353], [3.319, 2.623, 21.342], [3.405, 7.855, 16.938], [3.298, 1.227, 16.757], [5.852, 1.842, 16.947], [9.516, 6.122, 19.419], [2.12, 4.243, 20.825], [3.539, 6.139, 23.423], [6.126, 0.886, 24.525], [4.982, 9.636, 24.949], [7.421, 2.635, 24.894], [10.392, 2.158, 14.993], [5.952, 8.2, 13.923], [10.234, 6.134, 24.947], [2.123, 4.386, 22.94], [10.078, 9.572, 17.491], [8.79, 2.633, 23.424], [8.79, 6.134, 23.422], [4.98, 2.64, 24.951], [3.137, 0.719, 19.3], [1.742, 8.886, 15.426], [4.429, 9.554, 17.716], [9.9, 4.382, 23.139], [8.634, 6.23, 21.274], [3.54, 2.639, 23.422], [7.373, 0.886, 22.938], [9.919, 4.592, 17.986], [6.125, 4.388, 24.526], [6.939, 7.732, 20.883], [7.37, 4.388, 22.94], [5.822, 0.531, 19.216], [2.123, 0.889, 22.938], [9.901, 7.885, 23.135], [1.801, 7.709, 20.709], [3.41, 9.598, 21.243], [3.072, 6.149, 21.295], [9.909, 9.889, 19.644], [10.024, 8.358, 14.702], [4.652, 7.888, 23.136], [10.233, 9.634, 24.949], [1.869, 1.128, 20.934], [8.484, 9.631, 21.178], [4.974, 0.103, 16.037], [0.842, 9.804, 21.024], [10.48, 8.132, 16.532], [5.918, 9.689, 21.178], [5.313, 7.982, 19.63], [7.095, 1.069, 17.774], [8.316, 0.796, 19.251], [4.515, 9.591, 19.706], [1.361, 7.31, 17.316], [3.343, 2.272, 13.872], [8.4, 2.312, 17.17], [9.248, 6.961, 17.073], [7.386, 4.93, 16.736], [7.068, 4.21, 20.916], [7.853, 4.598, 19.371], [5.951, 2.885, 20.565], [8.783, 3.976, 16.902], [3.985, 0.836, 14.327], [4.441, 8.751, 15.352], [2.946, 6.093, 15.704], [1.006, 9.924, 12.92], [6.997, 7.71, 15.575], [1.632, 2.246, 13.998], [2.398, 3.324, 18.715], [0.782, 1.966, 16.676], [2.593, 5.075, 13.195], [0.798, 2.786, 21.026], [3.738, 5.286, 14.517], [8.298, 2.72, 21.371], [2.897, 8.344, 19.137], [2.101, 1.733, 17.992], [5.017, 6.227, 14.086]]}, "notes_on_the_results": {"note": "This is one small cell. Its step scatters from cell to cell by 0.6 to 1.2 V, depending on the layer, so only the mean of many is a prediction. A state's shares are as the DFT code divides it among the atoms, and another division would give other shares. In 26 of the 107 cells in the mean, cutting 3 bonds or fewer would part the two films. The other 81 have a mean shift of −0.27 ± 0.08 V."}, "run_times": ["melt and quench of 2 cells with the learned potential PET-MAD, 64 runs (174 atoms): 2,150 to 5,982 s each on 4 vCPUs (AMD EPYC, Intel Xeon).", "r²SCAN relaxation, 128 runs (174 atoms): 134 to 1,128 s each on 16 vCPUs (AMD EPYC, Intel Xeon).", "HSE06 single point (174 atoms): 727 s on 16 vCPUs (AMD EPYC)."]}